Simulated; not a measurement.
{"series": "Zn in place of Al at the dislocations of AlN", "what_changes": "the dislocation", "about": "These values are gathered from the members' own records, and the series may have further members that aren't given here. A pair of members is compared in the methods that have both. The methods disagree on it if two put it in opposite orders, each by more than any stated margin, and it's otherwise too close to tell if one is within that margin. Signs are counted likewise. A percentage is null where the mean size is within the margin. Agreement between methods doesn't show that they're right.", "quantities": [{"quantity": "the binding energy at the best place found, with the Fermi level at mid-gap unless a note says otherwise, in eV (positive for attraction)", "methods_and_checks": ["Plane-wave PAW DFT, on periodic arrays of dislocations 1 to 4 nm apart. r²SCAN relaxed the structures, and the other methods are single points. This kind of calculation missed its small check against measurements. In Si, r²SCAN binds neutral O 44% and neutral B 90% more strongly than measured, and neutral Au 53% more weakly, though measurements average over sites. A weaker check of sites, mostly against images of nitride alloys, passed with 9 of 10: in eight cases in GaN, AlN and diamond (four from one experiment) r²SCAN puts the solute on the observed side of the core, as its size alone would, and in GaN it picks the dislocation that gathers more Al, but not the one that gathers more Mg. Binding energies in other hosts, and the charge levels, are unchecked."], "members": [{"member": "perfect basal screw dislocation (shuffle set)", "note": "Its charge is −1 at the core and −1 in the perfect crystal.", "r²SCAN": 0.75, "HSE06": 0.73, "dielectric-dependent r²SCAN hybrid": 0.77}, {"member": "threading edge (a-type) dislocation (4 ring)", "note": "Its charge is −1 at the core and −1 in the perfect crystal. Its record lists doubts.", "r²SCAN": 1.18, "HSE06": 1.17, "dielectric-dependent r²SCAN hybrid": 1.11}, {"member": "threading screw (c-type) dislocation", "note": "Its charge is −1 at the core and −1 in the perfect crystal.", "r²SCAN": 1.36, "HSE06": 1.4, "dielectric-dependent r²SCAN hybrid": 1.47}, {"member": "threading mixed (a+c) dislocation", "note": "Its charge is −1 at the core and −1 in the perfect crystal. Its record lists doubts.", "r²SCAN": 1.13, "HSE06": 1.13, "dielectric-dependent r²SCAN hybrid": 1.17}], "agreement": {"margin": 0.03, "all methods": {"on_each_member's_sign": {"agree": 4, "disagree": 0}, "on_each_pair's_order": {"agree": 5, "disagree": 1}}, "HSE06 against r²SCAN": {"on_each_member's_sign": {"agree": 4, "disagree": 0}, "on_each_pair's_order": {"agree": 6, "disagree": 0}, "mean_difference": 0.0025, "mean_absolute_difference_as_percent_of_the_mean_size": 1.6, "mean_absolute_difference_in_changes_between_members_as_percent_of_their_mean_size": 10.1}, "dielectric-dependent r²SCAN hybrid against r²SCAN": {"on_each_member's_sign": {"agree": 4, "disagree": 0}, "on_each_pair's_order": {"agree": 5, "disagree": 1}, "mean_difference": 0.025, "mean_absolute_difference_as_percent_of_the_mean_size": 5.4, "mean_absolute_difference_in_changes_between_members_as_percent_of_their_mean_size": 29.8}}}]}